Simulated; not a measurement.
{"formula": "Y6Zn23", "space_group": "Fm-3m", "property": "phonon spectrum", "method": {"name": "harmonic phonons by finite displacements in r²SCAN", "program": "The DFT code for the forces and phonopy 4.13 for the interpolation, with our own scripts for the force constants and sums", "known_error": "In our tests on crystals that r²SCAN makes metals without moments, the entropy at 298 K was typically 2% from the measured one and at worst 13% too low (13 crystals), the highest optical frequency at Γ, without any longitudinal shift, typically 4% and at worst 14% (14), and the zone's boundary wasn't tested."}, "notes": ["The force constants are from frozen waves at 3 distinct wavevectors, on a superlattice that is at least 17 Å across.", "The electrons are smeared by 0.15 eV, which weakens any anomaly that comes from the Fermi surface.", "The sums over the modes are given whether or not the crystal survives to each temperature, and leave out anharmonicity, thermal expansion and the electrons' part.", "The k-points can move a metal's low modes far: in our tests a denser mesh raised one by half in one metal, and made a large imaginary one real in another.", "An instability that the Fermi surface causes between the calculated wavevectors could be missed, as could a weak one to a uniform strain.", "The Debye temperature is that of a Debye spectrum with the same mean frequency, and can lie far from the usual one, which rests on the sound waves.", "The dispersion's lines are in the reciprocal axes of the conventional cell, and run from Γ up to the wave that doubles the primitive cell. A point with * is interpolated, which is least sure for the lowest branches, and can make a real mode imaginary."], "structure": {"cell": {"a": 12.565}, "sites": [["Y", "24e", 0.2915, 0, 0], ["Zn", "4a", 0, 0, 0], ["Zn", "24d", 0, 0.25, 0.25], ["Zn", "32f", 0.1239, 0.1239, 0.1239], ["Zn", "32f", 0.3277, 0.3277, 0.3277]], "relaxed_in": "r²SCAN", "starting_structure": "a calculated one from the Materials Project"}, "values": {"has_imaginary_modes": false, "highest_frequency_cm-1": 230, "optical_frequencies_at_gamma_cm-1": [61, 61, 65, 65, 65, 90, 90, 90, 97, 97, 97, 107, 107, 107, 108, 108, 108, 108, 108, 113, 113, 113, 114, 114, 114, 116, 119, 119, 119, 120, 124, 124, 124, 127, 127, 127, 127, 127, 131, 131, 131, 138, 138, 138, 138, 138, 138, 146, 152, 152, 152, 153, 153, 162, 162, 162, 162, 167, 167, 167, 168, 168, 168, 169, 169, 169, 171, 171, 171, 173, 181, 181, 184, 184, 184, 191, 198, 198, 198, 224, 224, 224, 229, 229], "frequencies_at_zone_boundary_cm-1": {"L": [49, 49, 55, 55, 64, 64, 71, 91, 91, 92, 92, 94, 94, 99, 102, 103, 103, 104, 104, 104, 108, 111, 111, 112, 112, 112, 116, 116, 116, 117, 117, 119, 121, 121, 124, 124, 124, 128, 128, 128, 129, 129, 131, 131, 133, 133, 136, 139, 141, 141, 143, 144, 151, 151, 153, 153, 154, 155, 156, 156, 160, 160, 160, 160, 169, 169, 171, 172, 172, 178, 178, 180, 182, 182, 182, 186, 190, 190, 193, 193, 193, 213, 215, 227, 227, 227, 227], "X": [55, 61, 61, 69, 69, 71, 71, 74, 80, 87, 90, 92, 92, 93, 93, 95, 99, 105, 105, 107, 112, 113, 115, 115, 116, 116, 116, 118, 118, 119, 121, 121, 122, 123, 124, 125, 125, 127, 127, 129, 130, 131, 131, 132, 132, 134, 134, 135, 138, 141, 141, 141, 147, 148, 152, 152, 154, 155, 155, 156, 157, 157, 161, 163, 167, 169, 169, 171, 172, 178, 180, 180, 184, 184, 188, 188, 189, 189, 189, 196, 196, 213, 222, 222, 224, 224, 230]}, "dispersion_cm-1": {"(ζ, 0, 0)": {"ζ = 0": [0, 0, 0, 61, 61, 65, 65, 65, 89, 89, 89, 97, 97, 97, 107, 107, 107, 108, 108, 108, 108, 108, 113, 113, 113, 114, 114, 114, 116, 119, 119, 119, 120, 124, 124, 124, 127, 127, 127, 127, 127, 131, 131, 131, 138, 138, 138, 138, 138, 138, 146, 152, 152, 152, 153, 153, 161, 162, 162, 162, 167, 167, 167, 168, 168, 168, 169, 169, 169, 171, 171, 171, 173, 181, 181, 184, 184, 184, 191, 198, 198, 198, 224, 224, 224, 229, 229], "ζ = 1/2*": [38, 38, 55, 58, 63, 63, 69, 76, 86, 86, 96, 96, 96, 99, 100, 100, 100, 102, 106, 106, 109, 110, 111, 111, 113, 117, 117, 117, 119, 119, 119, 120, 121, 123, 124, 124, 127, 127, 128, 128, 129, 131, 131, 133, 133, 133, 135, 142, 143, 144, 145, 145, 150, 150, 150, 151, 155, 155, 155, 160, 160, 161, 165, 167, 168, 169, 170, 170, 171, 175, 176, 176, 179, 179, 183, 186, 187, 187, 195, 197, 197, 204, 224, 224, 224, 227, 229], "ζ = 1": [55, 61, 61, 69, 69, 71, 71, 74, 80, 87, 90, 92, 92, 93, 93, 95, 99, 105, 105, 107, 112, 113, 115, 115, 116, 116, 116, 118, 118, 119, 121, 121, 122, 123, 124, 125, 125, 127, 127, 129, 130, 131, 131, 132, 132, 134, 134, 135, 138, 141, 141, 141, 147, 148, 152, 152, 154, 155, 155, 156, 157, 157, 161, 163, 167, 169, 169, 171, 172, 178, 180, 180, 184, 184, 188, 188, 189, 189, 189, 196, 196, 213, 222, 222, 224, 224, 230]}, "(ζ, ζ, 0)": {"ζ = 0": [0, 0, 0, 61, 61, 65, 65, 65, 89, 89, 89, 97, 97, 97, 107, 107, 107, 108, 108, 108, 108, 108, 113, 113, 113, 114, 114, 114, 116, 119, 119, 119, 120, 124, 124, 124, 127, 127, 127, 127, 127, 131, 131, 131, 138, 138, 138, 138, 138, 138, 146, 152, 152, 152, 153, 153, 161, 162, 162, 162, 167, 167, 167, 168, 168, 168, 169, 169, 169, 171, 171, 171, 173, 181, 181, 184, 184, 184, 191, 198, 198, 198, 224, 224, 224, 229, 229], "ζ = 1/2*": [40, 52, 60, 63, 64, 66, 72, 80, 82, 90, 91, 94, 97, 98, 98, 100, 100, 104, 106, 108, 110, 112, 112, 112, 113, 114, 116, 116, 118, 118, 119, 120, 121, 122, 125, 125, 126, 126, 127, 127, 130, 131, 131, 133, 134, 135, 136, 140, 140, 142, 142, 144, 145, 151, 151, 152, 154, 154, 155, 157, 159, 163, 164, 165, 165, 168, 168, 169, 173, 180, 180, 180, 182, 182, 183, 183, 188, 188, 194, 194, 195, 210, 220, 223, 226, 227, 228], "ζ = 1": [55, 61, 61, 69, 69, 71, 71, 74, 80, 87, 90, 92, 92, 93, 93, 95, 99, 105, 105, 107, 112, 113, 115, 115, 116, 116, 116, 118, 118, 119, 121, 121, 122, 123, 124, 125, 125, 127, 127, 129, 130, 131, 131, 132, 132, 134, 134, 135, 138, 141, 141, 141, 147, 148, 152, 152, 154, 155, 155, 156, 157, 157, 161, 163, 167, 169, 169, 171, 172, 178, 180, 180, 184, 184, 188, 188, 189, 189, 189, 196, 196, 213, 222, 222, 224, 224, 230]}, "(ζ, ζ, ζ)": {"ζ = 0": [0, 0, 0, 61, 61, 65, 65, 65, 89, 89, 89, 97, 97, 97, 107, 107, 107, 108, 108, 108, 108, 108, 113, 113, 113, 114, 114, 114, 116, 119, 119, 119, 120, 124, 124, 124, 127, 127, 127, 127, 127, 131, 131, 131, 138, 138, 138, 138, 138, 138, 146, 152, 152, 152, 153, 153, 161, 162, 162, 162, 167, 167, 167, 168, 168, 168, 169, 169, 169, 171, 171, 171, 173, 181, 181, 184, 184, 184, 191, 198, 198, 198, 224, 224, 224, 229, 229], "ζ = 1/4*": [28, 28, 56, 62, 62, 65, 65, 67, 89, 89, 91, 97, 97, 100, 104, 104, 104, 105, 107, 107, 107, 107, 110, 112, 112, 114, 115, 118, 118, 120, 120, 121, 121, 124, 124, 124, 125, 125, 127, 129, 129, 132, 132, 132, 132, 132, 136, 140, 141, 145, 145, 147, 149, 149, 153, 153, 156, 159, 159, 160, 161, 163, 163, 164, 169, 169, 171, 171, 172, 174, 174, 178, 178, 179, 182, 182, 186, 186, 196, 196, 197, 203, 222, 225, 225, 228, 228], "ζ = 1/2": [49, 49, 55, 55, 64, 64, 71, 91, 91, 92, 92, 94, 94, 99, 102, 103, 103, 104, 104, 104, 108, 111, 111, 112, 112, 112, 116, 116, 116, 117, 117, 119, 121, 121, 124, 124, 124, 128, 128, 128, 129, 129, 131, 131, 133, 133, 136, 139, 141, 141, 143, 144, 151, 151, 153, 153, 154, 155, 156, 156, 160, 160, 160, 160, 169, 169, 171, 172, 172, 178, 178, 180, 182, 182, 182, 186, 190, 190, 193, 193, 193, 213, 215, 227, 227, 227, 227]}}, "density_of_states": {"bin_width_cm-1": 20, "percent_of_modes": [0, 1, 2, 6, 8, 19, 20, 14, 12, 11, 2, 5]}, "mean_frequency_cm-1": 137, "mean_frequency_by_element_cm-1": {"Y": 136, "Zn": 138}, "debye_temperature_of_the_mean_frequency_K": 264, "widest_gap_cm-1": 0, "zero_point_energy_meV_per_atom": 25.6, "vibrational_free_energy_meV_per_atom": {"50 K": 25, "100 K": 21, "200 K": -1, "298 K": -34, "600 K": -180, "1000 K": -433}, "vibrational_entropy_J_per_K_mol_atoms": {"50 K": 3.8, "100 K": 13.2, "200 K": 27.7, "298 K": 37.1, "600 K": 54.1, "1000 K": 66.8}, "isochoric_heat_capacity_J_per_K_mol_atoms": {"50 K": 8.7, "100 K": 18.0, "200 K": 22.9, "298 K": 24.0, "600 K": 24.7, "1000 K": 24.9}, "isochoric_specific_heat_at_298_K_J_per_g_K": 0.341, "mean_on_site_force_constant_N_per_m": {"Y": 106, "Zn": 80}, "rms_displacement_along_one_axis_at_298_K_Å": {"Y": 0.085, "Zn": 0.095}, "rms_displacement_along_one_axis_at_0_K_Å": {"Y": 0.04, "Zn": 0.046}}, "ground_state": {"method": "r²SCAN", "program": "dft", "energy_above_hull_meV_per_atom": 19, "magnetic_order": "none"}, "notes_on_the_results": {"notes": ["The zone's boundary is listed only where a wave doubles the cell. The softest mode there has 64% of its kinetic energy on Zn and 36% on Y, and moves the atoms mostly across the wavevector. Zn moves furthest.", "The spectrum has no gap wider than 6 cm⁻¹."]}, "run_times": {"this_property": ["r²SCAN single point, 28 runs: from 19 s (29 atoms, 6×6×6 k-mesh) to 4.9 min (58 atoms, 108 k-points) on 16 vCPUs (AMD EPYC), summing to 86 min.", "phonopy, phonon spectrum and thermal properties from given force constants (29 atoms): 3 s on 4 vCPUs (AMD EPYC).", "phonopy, phonon density of states from given force constants (29 atoms): 2 s on 4 vCPUs (AMD EPYC).", "phonopy, phonon dispersion from given force constants (29 atoms): 2 s on 4 vCPUs (AMD EPYC).", "Together these used 23 vCPU-hours."]}}